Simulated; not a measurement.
{"formula": "Sm3NS3", "space_group": "Pnma", "property": "Bader charges", "method": {"name": "r²SCAN, with Bader's analysis of the density", "program": "our DFT code", "known_error": "In our tests on ten compounds of lanthanides with 4f in the core, our DFT code's charge on the lanthanide was 0.03 to 0.08 e higher than VASP's, and no other element's differed by more."}, "notes": ["Sites are numbered by element in the order of the structure's list, and are given only where an element's atoms differ by 0.05 e or more.", "A Bader charge is not an oxidation state: in a salt it's usually smaller, and in an alloy it also counts how the atoms share the space.", "Our own script averages the atoms' charges, and gives any maximum of the density on a bond between two like atoms of a non-metal or metalloid to those atoms.", "The remaining notes are on the crystal's structure and ground state.", "Sm is calculated as trivalent, with its 4f electrons held in the core, so their moment and levels are left out. Its PAW file is pslibrary's, regenerated with an added f projector that was set by agreement with VASP.", "Sm's empty 4f level may really lie below the conduction band, and narrow the gap.", "The gap in r²SCAN is typically 20 to 30% too narrow, by our tests."], "values": {"mean_charges_e": {"Sm": 1.94, "N": -1.72, "S": -1.37}, "charges_of_unlike_sites_e": {"S1": -1.4, "S2": -1.36, "S3": -1.34}, "mean_basin_volumes_Å3": {"Sm": 17.8, "N": 15.9, "S": 29.0}}, "structure": {"cell": {"a": 12.165, "b": 3.944, "c": 13.036}, "sites": [["Sm", "4c", 0.0456, 0.25, 0.1464], ["Sm", "4c", 0.0732, 0.25, 0.6298], ["Sm", "4c", 0.2154, 0.25, 0.863], ["N", "4c", 0.0396, 0.25, 0.7981], ["S", "4c", 0.0889, 0.25, 0.3959], ["S", "4c", 0.274, 0.25, 0.1935], ["S", "4c", 0.3655, 0.25, 0.4928]], "relaxed_in": "r²SCAN", "starting_structure": "a calculated one from the Materials Project"}, "ground_state": {"method": "r²SCAN", "program": "our DFT code", "energy_above_hull_meV_per_atom": 0, "magnetic_order_without_4f_moments": "none"}, "run_times": {"this_property": ["Our DFT code, r²SCAN single point with Bader charges (28 atoms, 90 k-points): 19 s on 16 vCPUs (AMD EPYC)."]}}